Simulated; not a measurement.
{"material": "amorphous Al₂SiO₅", "defect": "Y in place of Al", "method": "These results are calculated by density functional theory, in the hybrid HSE06 unless a key names another functional. The film is modelled by 6 periodic cells, with no surface, which were chosen from 8 for a low energy, a wide gap and few dangling bonds. First the learned potential PET-MAD-S 1.6 quenched them from the melt at about 70 K/ps, with springs to keep hot anions from pairing. r²SCAN then aged each by keeping whichever of over 100 local disturbances lowered it, and r²SCAN+rVV10 relaxed it to zero stress. Plain r²SCAN then relaxed its atoms once more. Each site is a random Al atom of a cell. The film only relaxes about the defect, and isn't melted or annealed with it, so an impurity that was there during growth may be bonded otherwise. Our plane-wave PAW DFT code relaxed each charge at fixed volume and spin, first in r²SCAN (500 eV) from distorted starts and from the neighbouring charges' structures, and then in HSE06 (450 eV) from the best of those, at the k-point (¼, ¼, ¼), with Γ too for the band edges. Spin–orbit coupling and zero-point motion are left out. Charged cells have Kumagai and Oba's correction, and vertical levels that of Gake et al., both in our own code, with the film's dielectric constants from perturbation theory in r²SCAN, at Γ in one to three of its cells.", "known_error": "In our tests, mostly on vacancies, H and main-group guests in oxides and nitrides, a site's thermodynamic level in HSE06 moved by 0.05 eV in VASP at the same structures (root mean square), by 0.2 in a cell four times as large, and by 0.2 with 60% more starts, which moved a mean of six sites by 0.1. Most hardly moved, and a few by 1 eV or more. Those starts moved HSE06's vertical levels by 0.4 eV, and formation energies in both HSE06 and r²SCAN by 0.2, apart from two sites in Si₃N₄. Where we compared them, HSE06's gaps of such cells lay from about 1.5 eV under measured ones (SiO₂ and AlN) to about 1 over (Nb₂O₅), so whether a level near an edge is in a real film's gap isn't settled.", "check_against_measurements": "In HSE06, eleven vertical levels in amorphous oxides were 0.9 eV from measured absorption, photoemission and detrapping energies (root mean square), which misses our bar of 0.6, though an absorption also has the attraction that these leave out. The error in a change was 1.2 eV, against 2.1 for predicting none. HSE06's thermodynamic levels in two silicate glasses failed against redox potentials in melts: under 80% of pairs were in order, and changes were worse than predicting none. A melt compensates each charge and these cells don't, and the errors follow the defect's charge, by about 1 eV for each unit.", "warnings": ["Some of these results are doubtful; see the notes after them."], "definitions": "A level is the Fermi level at which two relaxed charges are equal in energy, whatever barrier lies between them. A vertical level keeps the atoms of its first charge, and has no attraction between electron and hole. Each method's edges are its own highest filled and lowest empty levels of the same cell with nothing added. They can be tail states, and they and the film's own traps can lie on the miscoordinated atoms that a fast quench leaves. U is the level at which a charge gains an electron less that at which it loses one. It is given only at sites where every carrier is on or beside the defect, and the spin on the Y changes in both steps with no bond between anions made or broken, so its mean needn't be the difference of the mean levels. A carrier counts as spread if under about half of it lies in a sphere of 15 atoms' volume. So small a cell can't hold a shallow, hydrogen-like state. A state with no unpaired electron is spin-restricted. Each method has its own state of each charge, which is the lowest that it found, except that one with a spread carrier has to be 0.7 eV lower to count, and one with a carrier trapped elsewhere 0.5 eV. Charges that weren't tried can be lower, as the film itself can trap further carriers. A bond is any contact within 0.45 Å of the covalent radii's sum that no third atom bridges at over 80°. Formation energies have the Fermi level at the method's own valence edge, and exchange atoms with hcp Y and fcc Al. They leave out what the glass itself gained, where undoing the defect shows a gain. If the Y held all the change, its formal valence would be the charge plus 3.", "charges_tried": ["+1", "0", "−1"], "sites": 6, "levels": [{"charges": "+1/0", "above_valence_edge_in_hse06_ev": {"mean": 0.53, "standard_deviation": 0.33, "sites": 6}, "below_conduction_edge_in_hse06_ev": {"mean": 5.21, "standard_deviation": 0.26, "sites": 6}, "above_valence_edge_by_site_in_hse06_ev": [0.58, 0.82, 0.79, 0.39, 0.67, -0.06], "above_valence_edge_where_all_carriers_are_on_or_beside_the_defect_in_hse06_ev": {"mean": 0.45, "standard_deviation": 0.37, "sites": 4}, "above_valence_edge_in_r2scan_ev": {"mean": -0.16, "standard_deviation": 0.2, "sites": 6}, "notes_on_hse06": ["At 4 of the 6 sites the spin changes on the atoms beside the Y, and hardly on the Y itself.", "At 2 of the 6 sites a carrier lies mainly on the film's atoms beyond the defect's first neighbours at charge +1, in a trap that the film has anyway or that the defect made.", "At 1 of the 6 sites it lies below the valence edge, so charge +1 is at best metastable."]}, {"charges": "0/−1", "above_valence_edge_in_hse06_ev": {"mean": 5.65, "standard_deviation": 0.13, "sites": 6}, "below_conduction_edge_in_hse06_ev": {"mean": 0.09, "standard_deviation": 0.12, "sites": 6}, "above_valence_edge_by_site_in_hse06_ev": [5.74, 5.76, 5.78, 5.5, 5.52, 5.61], "above_valence_edge_where_all_carriers_are_on_or_beside_the_defect_in_hse06_ev": {"mean": 5.76, "sites": 1}, "above_valence_edge_in_r2scan_ev": {"mean": 4.72, "standard_deviation": 0.1, "sites": 6}, "notes_on_hse06": ["At 5 of the 6 sites a carrier lies mainly on the film's atoms beyond the defect's first neighbours at charge −1, in a trap that the film has anyway or that the defect made.", "At 2 of the 6 sites it lies above the conduction edge, so charge −1 is at best metastable."]}], "vertical_levels": [{"from_charge": "+1", "to_charge": "0", "above_valence_edge_in_hse06_ev": {"mean": 2.66, "standard_deviation": 0.25, "sites": 4}, "below_conduction_edge_in_hse06_ev": {"mean": 3.07, "standard_deviation": 0.39, "sites": 4}, "above_valence_edge_by_site_in_hse06_ev": [null, null, 2.44, 2.55, 2.61, 3.02], "notes_on_hse06": ["At 2 of the 6 sites there is no value, as a carrier lay away from the defect, the orbital nearest the gap wasn't the defect's, the changed state wasn't found on it, or a calculation failed. The mean leaves such sites out."]}, {"from_charge": "0", "to_charge": "+1", "above_valence_edge_in_hse06_ev": {"mean": -0.43, "sites": 1}, "below_conduction_edge_in_hse06_ev": {"mean": 6.33, "sites": 1}, "above_valence_edge_by_site_in_hse06_ev": [null, null, -0.43, null, null, null], "notes_on_hse06": ["At 5 of the 6 sites there is no value, as a carrier lay away from the defect, the orbital nearest the gap wasn't the defect's, the changed state wasn't found on it, or a calculation failed. The mean leaves such sites out.", "At 1 of the 6 sites it lies within the valence band."]}, {"from_charge": "−1", "to_charge": "0", "above_valence_edge_in_hse06_ev": {"mean": 4.6, "sites": 1}, "below_conduction_edge_in_hse06_ev": {"mean": 1.15, "sites": 1}, "above_valence_edge_by_site_in_hse06_ev": [null, 4.6, null, null, null, null], "notes_on_hse06": ["At 5 of the 6 sites there is no value, as a carrier lay away from the defect, the orbital nearest the gap wasn't the defect's, the changed state wasn't found on it, or a calculation failed. The mean leaves such sites out."]}], "states_in_hse06": [{"charge": "+1", "sites_by_where_its_carriers_lie": {"on or beside the defect": 4, "some trapped elsewhere in the film": 2}, "sites_where_it_is_the_lowest_of_the_charges_tried_somewhere_in_the_gap": 5, "sites_by_unpaired_electrons": {"1": 6}, "sites_by_element_with_most_spin": {"O": 6}, "the_guests_spin_and_bonds_are_of": "the 4 of these sites with no carrier elsewhere", "spin_on_the_added_Y_where_the_state_has_unpaired_electrons": {"mean": 0.0, "standard_deviation": 0.0, "sites": 4}, "bonds_of_the_added_Y": {"O": {"mean_number": 6.5, "mean_length_angstrom": 2.35}}, "formation_energy_in_r2scan_ev": {"mean": -1.33, "standard_deviation": 0.87, "sites": 6}}, {"charge": "0", "sites_where_it_is_the_lowest_of_the_charges_tried_somewhere_in_the_gap": 6, "sites_by_unpaired_electrons": {"0": 6}, "bonds_of_the_added_Y": {"O": {"mean_number": 6.5, "mean_length_angstrom": 2.36}}, "formation_energy_in_r2scan_ev": {"mean": -1.49, "standard_deviation": 0.79, "sites": 6}}, {"charge": "−1", "sites_by_where_its_carriers_lie": {"some trapped elsewhere in the film": 5, "on or beside the defect": 1}, "sites_where_it_is_the_lowest_of_the_charges_tried_somewhere_in_the_gap": 4, "sites_by_unpaired_electrons": {"1": 6}, "sites_by_element_with_most_spin": {"Al": 5, "Y": 1}, "the_guests_spin_and_bonds_are_of": "the 1 of these sites with no carrier elsewhere", "spin_on_the_added_Y_where_the_state_has_unpaired_electrons": {"mean": 0.55, "sites": 1}, "bonds_of_the_added_Y": {"O": {"mean_number": 6.0, "mean_length_angstrom": 2.41}}, "formation_energy_in_r2scan_ev": {"mean": 3.23, "standard_deviation": 0.78, "sites": 6}}], "film": {"cells": 6, "atoms_in_a_cell": {"Al": 28, "O": 70, "Si": 14}, "atoms_of_all_its_cells_by_number_of_bonds_in_r2scan": {"Al": {"4": 94, "5": 68, "6": 6}, "O": {"2": 172, "3": 244, "4": 4}, "Si": {"4": 80, "5": 4}}, "density_in_r2scan_rvv10_g_per_cm3": 2.79, "static_dielectric_constant_in_r2scan": 6.5, "electronic_dielectric_constant_in_r2scan": 2.54, "gap_in_hse06_ev": 5.74, "gap_in_r2scan_ev": 4.6, "cells_found_to_trap_one_hole_stably_with_nothing_added_in_hse06": "6 of 6", "level_of_that_hole_above_valence_edge_in_hse06_ev": {"mean": 0.53, "standard_deviation": 0.25, "sites": 6}, "cells_found_to_trap_one_electron_stably_with_nothing_added_in_hse06": "3 of 6"}, "notes_on_the_results": {"warnings": ["HSE06 often shares a hole between two O in silica, as at five of our six sites of Al there, where spin resonance finds it on one."]}, "run_times": ["a batch of r²SCAN relaxations in our DFT code, 84 runs (112 atoms): 14 to 689 s each on 16 vCPUs (AMD EPYC, Intel Xeon).", "a batch of r²SCAN single points in our DFT code, 6 runs (112 atoms): 9 to 12 s each on 16 vCPUs (AMD EPYC).", "a batch of HSE06 relaxations in our DFT code, 32 runs (112 atoms): 58 to 2,133 s each on 16 vCPUs (AMD EPYC, Intel Xeon).", "a batch of HSE06 single points in our DFT code, 11 runs (112 atoms): 20 to 361 s each on 16 vCPUs (AMD EPYC)."]}